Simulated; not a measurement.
{"formula": "HoMo2SbO9", "space_group": "C2/c", "property": "refractive index and optical absorption", "method": {"name": "r²SCAN by independent particles, moved to HSE06's gap, without excitons, local fields, phonons or spin–orbit coupling", "program": "our DFT code", "known_error": "We have no test with 4f electrons held in the core, and in our tests on 54 other crystals with direct gaps over 1.2 eV, it missed the refractive index measured below the gap by 3% on average."}, "notes": ["If p, d or f levels of Sb form a band edge, spin–orbit coupling mixes them, which can brighten a weak or forbidden transition, though not one that parity forbids, and can shrink the spread between polarisations. The 4f electrons of Ho are held in the core, so every transition from or to them is missing, and the real crystal can absorb light below these onsets.", "The onsets share the error of HSE06's gap. In our tests on 35 oxides of early transition metals to which it gave over 4 eV, HSE06's gap was always wider than the measured one, mostly an edge of absorption, by 1.0 eV on average.", "Coordinates of k are in the reciprocal axes of the conventional cell.", "The remaining notes are on the crystal's structure and ground state.", "Ho is calculated as trivalent, with its 4f electrons held in the core, so their moment and levels are left out. Its PAW file is pslibrary's, regenerated with an added f projector that was set by agreement with VASP.", "The gap in r²SCAN is usually too narrow, but the 4f levels that are left out, above all Pr's and Tb's, can really lie inside a wide gap, and make the real one narrower still.", "The ground state's values with spin–orbit coupling are our DFT code's without it, plus the changes that VASP finds in r²SCAN, since our DFT code can't add it with our PAW files that hold 4f electrons in the core."], "structure": {"cell": {"a": 12.874, "b": 14.053, "c": 10.677, "beta": 123.93}, "sites": [["Ho", "4e", 0, 0.1261, 0.25], ["Ho", "4e", 0, 0.6708, 0.25], ["Mo", "8f", 0.1531, 0.1067, 0.0264], ["Mo", "8f", 0.2461, 0.1883, 0.6953], ["Sb", "8f", 0.1352, 0.4816, 0.5341], ["O", "8f", 0.0183, 0.4414, 0.6015], ["O", "8f", 0.081, 0.014, 0.8985], ["O", "8f", 0.0827, 0.2145, 0.9329], ["O", "8f", 0.1167, 0.2627, 0.2714], ["O", "8f", 0.133, 0.0883, 0.1754], ["O", "8f", 0.14, 0.1655, 0.5031], ["O", "8f", 0.1783, 0.2697, 0.7543], ["O", "8f", 0.187, 0.4085, 0.9224], ["O", "8f", 0.2144, 0.4235, 0.2021]], "relaxed_in": "r²SCAN", "starting_structure": "a calculated one from the Materials Project"}, "values": {"refractive_index_at_long_wavelengths": 2.05, "electronic_permittivity": 4.2, "refractive_index_at_589_nm": 2.11, "refractive_index_at_589_nm_by_polarisation": {"at 60° from c": 2.09, "along b": 2.1, "at 26° from a": 2.13}, "birefringence_at_long_wavelengths": 0.036, "birefringence_at_589_nm": 0.042, "abbe_number": 24, "onset_of_direct_absorption_at_1_per_μm_eV": 4.33, "onset_above_band_gap_eV": 0.12, "onset_of_direct_absorption_at_10_per_μm_eV": 4.56, "direct_absorption_at_589_nm_per_μm": 0, "efficiency_of_an_ideal_solar_cell_0.5_μm_thick_by_direct_absorption_percent": 0.0}, "ground_state": {"method": "r²SCAN", "program": "our DFT code", "energy_above_hull_meV_per_atom": 0, "magnetic_order_without_4f_moments": "none"}, "notes_on_the_results": {"notes": ["Every transition is moved up by 0.78 eV, which makes the least direct gap 4.26 eV, as in HSE06. The band gap in HSE06 is 4.21 eV, and without phonons nothing is absorbed between the two.", "The transition across r²SCAN's least direct gap, at a point near k = (0.35, 0, 0.09), is forbidden or nearly so: its Kane energy 2|p|²/m is under 0.01 eV. The first transition at that point whose mean Kane energy is 1 eV or more lies 1.13 eV higher.", "Some polarisation reaches 1 per μm at 4.30 eV, and at 4.44 eV all of them do, a spread of 0.14 eV. The first polarisation lies along b and the last nearly perpendicular to the ab plane, 90° apart.", "Up to 11 eV, the mean ε₂, smoothed by 0.1 eV, has peaks of 5.8 at 5.8 eV and 4.9 at 8.1 eV."]}, "run_times": {"this_property": ["Our DFT code, HSE06 single point with band energies (52 atoms, 2×2×2 k-mesh, bands at 2 k-points): 4.0 min on 32 vCPUs (AMD EPYC).", "Our DFT code, r²SCAN single point with independent-particle optics (52 atoms, 3×3×3 k-mesh, 441 bands, k·p interpolation between the k-points): 89 s on 16 vCPUs (AMD EPYC).", "Our DFT code, r²SCAN single point with independent-particle optics (52 atoms, 3×3×3 k-mesh, 1 k-point for the optics, 144 empty bands): 60 s on 16 vCPUs (AMD EPYC).", "Together these used 2.8 vCPU-hours."]}}